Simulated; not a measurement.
{"property": "migration barrier of a dopant or an impurity", "host": "HfSiO4", "host_structure": "zircon-type", "guest": "As", "defect": "interstitial As", "charge": -1, "unpaired_electrons": 0, "choice_of_charge": "A rough first look in r²SCAN tried the charges +5, +3, +1 and −1. This one was taken as the lowest of those over part of the gap. It needn't be the stable one at a given Fermi level.", "definition": "The highest point of the lowest path that was found on which the guest can travel without end in at least one direction, counted from the defect's lowest form (a form is a relaxed local minimum), at a fixed charge and spin. As for diffusion in equilibrium, the path needn't pass through that form, though a guest that starts there has to get out of it first. The guest may take a host atom's site while that atom stays beside it (within 3.3 Å for the lowest form, unless the path has a lower one, and about 4.7 Å on the way, or 0.3 Å more in the larger cell). It leaves out the energy to form the defect, and any trapping at others.", "method": "Plane-wave PAW DFT in our DFT code, on the host's r²SCAN lattice, with the supercell fixed and all atoms free. Forms were relaxed from many starts and joined by climbing-image elastic bands, in r²SCAN at 420 eV, in 96 sites with one mean-value k-point. The search then went on from its low forms and hops in 324 sites with the Γ point. In all it took 131 relaxations and 97 bands in r²SCAN. r²SCAN's barrier is from single points on the deciding structures, at 520 eV with one mean-value k-point. HSE06's adds to each of those the change from r²SCAN to HSE06 in the 96-site cell, where both relaxed the forms and the bands. HSE06 had no search of its own. The barrier has no spin polarisation. Single points at 420 eV, with the searches' k-points, then tested the lowest form and the highest saddle against r²SCAN's triplet and, if that lay under 2.5 eV above, against a start with opposite spins. Warnings about magnetism can come from those. A charged cell has a uniform background, and no correction, which would nearly cancel in a barrier. There is no zero-point, thermal, spin–orbit or added dispersion term.", "known_errors": "Against measured barriers of interstitials, r²SCAN missed 13 in covalent semiconductors, mostly silicon, by 0.11 eV on average (at worst 0.75 too low); 5 of H, Li and He in TiO₂, SnO₂ and In₂O₃ by 0.42 eV on average (at worst 1.15 too low); and 10 loosely measured ones, most in nitrides, by 0.43 eV on average (at worst 1.15 too low). HSE06 did about as well. None was of a halogen or in HfO₂, ZrO₂ or Al₂O₃, and a measured barrier can include trapping or be along a harder direction. The search can miss a lower form or path. A second one, with other random starts and twice the effort, moved 3 of 97 barriers by over 0.1 eV. VASP, on the same structures, came within 0.02 eV of 18 r²SCAN barriers of closed-shell defects in hosts with a gap, on average, and 0.11 at worst.", "migration_barrier_eV": {"r2SCAN": 0.7, "HSE06": 0.74}, "r2SCAN_barrier_is_for_travel": "along [0 0 1]", "directions": {"about": "These are r²SCAN's as relaxed, and those by extent count from form A. Directions and planes are in the conventional cell, and stand for their equivalents, which together may span more dimensions than one path does. All but the lowest had a lighter search, and so are upper bounds.", "r2SCAN_barriers_by_extent_of_travel_eV": {"along [0 0 1]": 0.7, "in all three dimensions": 1.3}, "if_it_never_rests_on_a_host_site": {"r2SCAN_barrier_eV": 0.58, "from_a_form_whose_r2SCAN_energy_is_eV": 0.11, "which_is": "As between the sites. Nearest to the guest are 2 O at 2.02 to 2.17 Å, 1 Si at 2.17 Å and 1 Hf at 2.50 Å."}}, "path": {"about": "Structures and energies here are r²SCAN's as relaxed, before the final single points, and energies count from form A. A letter stands for all of a form's copies by symmetry, and a hop may be taken either way. Up to five of the lowest forms are listed, with those on the path. Other atoms than those named may lie well off their sites.", "forms": {"A": {"r2SCAN_energy_eV": 0.0, "is": "As 0.3 Å from a site of O, with a displaced O atom 1.8 Å from it. Nearest to the guest are 1 O at 1.80 Å and 1 Si at 2.14 Å."}, "B": {"r2SCAN_energy_eV": 0.11, "is": "As between the sites. Nearest to the guest are 2 O at 2.02 to 2.17 Å, 1 Si at 2.17 Å and 1 Hf at 2.50 Å."}, "C": {"r2SCAN_energy_eV": 0.18, "is": "As between the sites. Nearest to the guest are 2 O at 2.09 to 2.10 Å and 2 Si at 2.26 to 2.29 Å."}, "D": {"r2SCAN_energy_eV": 0.22, "is": "As between the sites. Nearest to the guest are 1 O at 1.91 Å, 1 Si at 2.13 Å and 1 O at 2.35 Å."}, "E": {"r2SCAN_energy_eV": 0.33, "is": "As between the sites. Nearest to the guest are 1 O at 1.98 Å, 1 O at 2.25 Å and 1 Si at 2.28 Å."}}, "hops": [{"hop": 1, "between": ["E", "B"], "largest_moves": "As by 1.4 Å", "r2SCAN_energies_along_it_eV": [0.33, 0.47, 0.7, 0.29, 0.11], "is_the_highest": true}, {"hop": 2, "between": ["E", "B"], "largest_moves": "O by 0.9 Å", "r2SCAN_energies_along_it_eV": [0.33, 0.35, 0.39, 0.23, 0.11]}], "a_sequence_of_hops_that_repeats": [1, 2], "at_the_highest_saddle": "Nearest to the guest are 1 O at 1.94 Å and 1 Si at 2.17 Å.", "r2SCAN_top_of_the_lowest_path_found_that_passes_through_A_as_relaxed_eV": 0.72}, "r2SCAN_as_relaxed_by_sites_in_the_supercell_eV": {"96": 0.66, "324": 0.7, "96, for the larger cell's form and saddle": 0.64}, "structures": {"about": "The cells are the host's r²SCAN ones. The atoms are those within 4.5 Å of the guest, in Å from it, as r²SCAN relaxed them. The saddle needn't lie beside the lowest form.", "space_group": "I4_1/amd (141)", "conventional_cell_ang": [[6.582, 0.0, 0.0], [0.0, 6.582, 0.0], [0.0, 0.0, 5.971]], "supercell_ang": [[-9.872, 9.872, 8.957], [9.872, -9.872, 8.957], [9.872, 9.872, -8.957]], "lowest_form": ["As 0.00 0.00 0.00", "O 1.77 -0.03 0.32", "Si -0.30 -1.76 1.18", "Hf -0.33 2.36 -0.65", "Hf -0.23 -1.37 -2.19", "O -0.31 0.80 -2.57", "O -0.35 -2.75 -0.07", "O 0.94 2.26 1.37", "O 1.83 -1.40 -1.72", "O 0.93 -1.71 2.22", "O 1.73 2.16 -1.05", "O -1.53 2.18 1.37", "O -2.31 -1.31 -1.63", "O -1.55 -1.61 2.17", "Si -0.29 2.03 2.40", "Si 2.97 -1.12 -0.46", "O -2.36 2.03 -0.99", "O -3.47 -0.10 0.54", "O -0.28 0.75 3.43", "Hf 2.97 1.83 0.90", "Si -3.52 -1.31 -0.55", "O 2.93 -2.47 0.53", "O 3.87 -0.18 0.64", "Hf 3.07 -1.32 2.40", "Si -0.30 2.02 -3.59", "O 2.93 0.75 2.84", "Si 2.97 2.04 -2.08", "O -0.33 3.29 -2.56", "Hf -3.57 1.99 0.95", "Hf -0.27 -1.35 4.00", "O -0.28 -3.44 -2.47", "O -0.30 4.27 -0.16", "O 0.94 -1.31 -4.03", "O 2.95 0.80 -3.14", "O -3.56 -2.53 0.52", "O -1.51 -1.32 -4.02"], "highest_saddle": ["As 0.00 0.00 0.00", "O -1.61 -0.83 -0.69", "Si -0.89 -1.89 0.56", "O 0.56 2.10 1.10", "Hf -0.98 1.92 -1.14", "Si -0.80 1.59 1.87", "O 2.61 -0.42 0.06", "O 1.24 1.96 -1.47", "O 0.31 -2.12 1.73", "O -2.08 1.86 0.84", "O 1.22 -1.68 -2.13", "Hf 2.49 1.75 0.46", "O -0.90 0.47 -2.91", "Si 2.42 -1.63 -1.02", "Hf -0.94 -1.68 -2.51", "O -0.86 0.40 3.03", "O -0.77 -3.02 -0.60", "O -2.10 -1.85 1.64", "O 2.40 0.43 2.36", "Hf 2.41 -1.67 1.98", "O 2.40 -2.85 0.05", "O -3.00 1.70 -1.48", "Si 2.43 1.72 -2.53", "Hf -0.87 -1.72 3.48", "O -0.85 3.87 -0.67", "O -3.05 -1.82 -2.22", "O -4.19 -0.44 0.03", "O -0.93 2.81 3.04", "O 3.66 1.68 -1.47", "O 2.39 0.47 -3.57", "O -0.90 2.93 -3.05", "O 1.22 -1.63 3.90", "Si -0.88 1.63 -4.04", "Hf -4.14 1.65 0.46"]}, "warnings_in_any_run_including_those_set_aside": {"cutoff_below_recommended": "The cutoff of 420 eV is below the recommended 500 eV.", "changed_orbitals": "An atom's p, d or f electrons moved to other orbitals or atoms between two SCF runs.", "neb_end_point": "The last end point is at least 0.053 eV higher than another geometry on the same side of the energy maximum, so the barrier from this end point is underestimated.", "barrier_in_doubt": "The path is highest at an end point, so it has no barrier, to the accuracy of force_tolerance.", "lost_moment": "An atom or the cell lost its initial magnetic moment."}, "run_times": ["a first look at one charge, with several r²SCAN relaxations side by side, in our DFT code (97 atoms): 322 s on 16 vCPUs (AMD EPYC).", "a stretch of the search, which is many r²SCAN relaxations and elastic bands, in our DFT code, 5 runs (97 to 325 atoms): 403 to 6,547 s each on 16 vCPUs (AMD EPYC).", "r²SCAN single point, in our DFT code, 2 runs (97 atoms): 22 to 25 s each on 16 vCPUs (AMD EPYC).", "r²SCAN single point, at the higher cutoff and on the finer mesh, in our DFT code, 6 runs (325 atoms): 121 to 197 s each on 16 vCPUs (AMD EPYC).", "relaxations in r²SCAN and then in HSE06, in our DFT code, 3 runs (97 atoms): 127 to 157 s each on 16 vCPUs (AMD EPYC, Intel Xeon).", "elastic bands in r²SCAN and then in HSE06, with their ends' relaxations, in our DFT code, 3 runs (97 atoms): 635 to 801 s each on 16 vCPUs (AMD EPYC).", "HSE06 single point, in our DFT code (97 atoms): 93 s on 16 vCPUs (AMD EPYC).", "r²SCAN single points that test a closed shell against spin-polarised states, in our DFT code (325 atoms): 417 s on 16 vCPUs (AMD EPYC).", "r²SCAN and HSE06 single points that test a closed shell against spin-polarised states, in our DFT code, 2 runs (97 atoms): 219 to 259 s each on 16 vCPUs (AMD EPYC)."]}